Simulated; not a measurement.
{"formula": "Tl4SnS3", "space_group": "P4/ncc", "property": "effective masses", "method": {"name": "r²SCAN+rVV10 without spin–orbit coupling or phonons, as the bare bands' conductivity masses, averaged over each edge's carriers at 300 K", "program": "The DFT code and BoltzTraP2 26.3.1", "known_error": "In our tests against HSE06 with spin–orbit coupling, r²SCAN's mean masses were 8% off for the electrons of 12 semiconductors and 13% off for the holes of nine, which were mostly too light."}, "notes": ["A carrier's mass is the harmonic mean over directions.", "The distance to the next band is the least at one k-point, among the states within 0.1 eV of the edge.", "Spin–orbit coupling on its heavy atoms can change the masses markedly.", "Coordinates of k are in the reciprocal axes of the conventional cell.", "The remaining notes are on the crystal's structure and ground state.", "Without spin–orbit coupling, a narrow gap in r²SCAN+rVV10 of a compound of Sb, Te, Hg or Tl can be too wide as well as too narrow.", "With spin–orbit coupling a gap in r²SCAN+rVV10 is usually too narrow, so it needn't be nearer the real one than the gap without."], "caution": "The crystal's structure or ground state is in some doubt; see the notes after the results.", "values": {"electron_mass_mₑ": 0.22, "electron_masses_by_direction_mₑ": {"in the ab plane": 0.27, "along c": 0.17}, "electron_density_of_states_mass_mₑ": 0.35, "effective_density_of_conduction_states_at_300_K_per_cm3": 5.2e+18, "conduction_bottom_at": "near k = (0, 0, 0.33)", "distance_to_the_next_conduction_band_eV": 0.0, "hole_mass_mₑ": 0.52, "hole_masses_by_direction_mₑ": {"in the ab plane": 0.42, "along c": 1.0}, "hole_density_of_states_mass_mₑ": 0.56, "effective_density_of_valence_states_at_300_K_per_cm3": 1e+19, "valence_top_at": "Γ", "distance_to_the_next_valence_band_eV": 0.05}, "structure": {"origin_choice": 2, "cell": {"a": 7.972, "c": 13.669}, "sites": [["Tl", "16g", 0.0948, 0.6019, 0.1019], ["Sn", "4c", 0.25, 0.25, 0.24], ["S", "4c", 0.25, 0.25, 0.4234], ["S", "8f", 0.0826, 0.9174, 0.25]], "relaxed_in": "r²SCAN+rVV10", "starting_structure": "a calculated one from the Materials Project"}, "ground_state": {"method": "r²SCAN+rVV10", "program": "dft", "energy_above_hull_meV_per_atom": 28, "magnetic_order": "none"}, "notes_on_the_results": {"notes": ["The remaining notes are on the crystal's structure and ground state.", "The ground state's band edges weren't searched for again with spin–orbit coupling, so its gap with that may be too wide."]}, "run_times": {"this_property": ["r²SCAN+rVV10 single point with band energies, 7 runs (32 atoms, 36 k-points): from 11 s (bands at 1 k-point) to 2.0 min (bands at 320 k-points) on 16 vCPUs (AMD EPYC), summing to 7.7 min.", "BoltzTraP2, band interpolation and Boltzmann transport (32 atoms, 5 bands, 352 irreducible k-points): 4 s on 4 vCPUs (AMD EPYC).", "Together these used 2.0 vCPU-hours."]}}